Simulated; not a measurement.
{"film": "amorphous In–Ga–Zn oxide (In:Ga:Zn = 4:2:3)", "defect": "one added H", "method": "Plane-wave PAW DFT in VASP 6.6.1, with the potentials In_d, Ga_d_GW, Zn, O and H, at 450 eV, in a periodic amorphous cell of about 72 metal atoms, made self-consistent at the one k-point (¼, ¼, ¼). Each run begins with a rough one in PBEsol, which in a charged cell gives a BRMIX warning, as it starts from neutral atoms. Every run is a single point at a structure that r²SCAN relaxed in our DFT code, in a cell that a learned potential had quenched. A defect's structure is a minimum from a search about one site. It needn't be the lowest there, nor its charge the stable one. The cell has one defect for about 100 O, and a uniform background cancels any charge. Its O are matched to the perfect film's by the least movement, which also names any vacant site, and a distance from the defect is from the nearest of that site and its H. r²SCAN and LAK are meta-GGAs, and HSE06 is a screened hybrid. A shift is a core electron's binding energy, as XPS sees it, less its element's mean in the perfect cell. An initial-state shift has no hole, and is that of the depth of r²SCAN's 1s level, for the metals too. A shift with the hole comes from the cost in total energy of taking an electron from one atom's O 1s, In 3d, Ga 2p or Zn 2p shell and out of the cell, while the valence electrons relax, without spin, and the atoms and the other core electrons are held. That cost less the 1s level's depth is set against its mean over eight O, or two atoms of that metal, drawn at random from the perfect cell, and the difference is added to the initial-state shift. A defect's cell is aligned with the perfect one on the levels of the half of the atoms that lie furthest from the defect. The atoms described are any hydroxyl's O, the nearest metal to any H on metal and, where electrons are trapped, the nearby metal or pair of metals whose spheres gain most s electrons in r²SCAN. Beside an H, those must also match the metals that hold the electrons in our DFT code. If that leaves no O or no metal, the most changed one is added, which is that within 4 Å whose 1s level the defect moves most, up or down. In, Ga and Zn count as bonded to O within 2.65, 2.35 and 2.5 Å, and to H within 2.45, 2.2 and 2.25, and H to O within 1.3.", "film's_making": "The film is modelled by 6 cubic, periodic and stoichiometric cells of 168 atoms, with no surface and no hydrogen of their own. A learned potential cooled each from a melt, at 10 K/ps from 1,900 to 700 K, at no pressure. 2 more of this film's cells were dropped for beginning to crystallise. r²SCAN relaxed the cells to zero pressure, though a cube keeps a shear stress of about 1 GPa, and aged them: it put a vacancy (neutral, and +2) or a proton at each O, or a hydride beside each metal atom, relaxed, undid that and relaxed again, and kept any form that was over 0.04 eV lower with no O–O or metal–metal bond. A wider search can still find lower ones. A sputtered or ALD film isn't made so, and its structure may differ.", "known_errors": "An initial-state shift can have the wrong sign beside a defect: in our first 450 or so defects, r²SCAN's hole added 0.4 to 1.0 eV at a hydroxyl, and took 0.3 to 1.0 eV from a metal with trapped electrons, 0.2 ± 0.1 from a hydride's metal and 0.1 ± 0.2 from an O beside a vacancy. Beside a charged defect that was alone, with no free carriers, the shifts would be roughly 0.2 eV higher for each positive charge and lower for each negative one, which can be 100% of them, and that isn't added. The few drawn atoms leave the zero of the shifts with a hole unsure by about 0.04 eV, or 8% of a shift of 0.5 eV. In five defects' cells, a cutoff of 600 eV or four k-points moved r²SCAN's shifts by at most 0.01 eV, or 2% of their mean size. Between gases, such shifts were within about 5% of those of PySCF with all electrons, though each metal had only two or three gases. No larger cell was tried, and no second code has repeated a film.", "lab_check": "Against hydroxyls' measured O 1s shifts in eight crystalline hydroxides and oxyhydroxides, r²SCAN's were 14% (0.16 eV) off on average, mostly too small, which passes our bar of 25%. LAK's and HSE06's were 12% off. In amorphous InGaZnO₄, ZnGa₂O₄ and ZnAl₂O₄, seven separations of O 1s from a metal's line, less the same in that metal's own oxide, were 92% (0.23 eV) off in r²SCAN, which misses that bar, though the sources themselves scatter by 0.1 to 0.3 eV. The shifts of metal–metal bonds in GaSe and InSe had the right sign and were 33% too small, but are too few for a test. No shift at a vacancy or a hydride was checked.", "series": "XPS shifts: added H atoms in amorphous In–Ga–Zn oxide (In:Ga:Zn = 4:2:3)", "cell": {"name": "cell 2, site 78", "atoms_with_no_defect": "In32 Ga16 Zn24 O96", "side_Å": 12.93, "film's_density_g/cm³": 6.04}, "charge": "−1", "hydrogen_is": "a hydroxyl", "atoms_within_4_Å_of_the_defect_or_described_below,_by_their_numbers_in_this_cell,_xyz_in_Å": "H 168: 0.00 0.00 0.00; O 153: 0.26 -0.54 0.77; O 76: 1.69 0.21 -1.32; Zn 63: -1.34 -1.69 0.95; In 20: 1.84 0.77 1.63; O 78: -0.78 2.44 -0.38; In 2: 1.85 -1.75 -0.52; O 136: -1.89 0.19 -2.05; O 77: -2.61 -0.11 1.09; O 131: -0.04 -2.70 -0.91; In 11: 1.07 2.32 -1.48; In 7: -2.65 1.37 -0.48; In 9: -1.59 -1.87 -2.18; O 92: 0.40 2.14 2.49; O 144: 2.28 2.50 0.33; O 138: 3.12 -0.88 1.03; O 101: -2.69 -2.40 -0.39; In 13: 1.60 -0.28 -3.31; O 91: 0.49 1.59 -3.46; In 28: -1.12 3.37 1.48; In 22: 1.60 -1.12 3.73", "about_this_form": ["In r²SCAN this form's highest filled level lies over the conduction edge or within 0.3 eV of it, so in a larger cell the band may take its electrons.", "Its H is bonded as at charge +1, and metals nearby trap the two further electrons. Except in Ga-rich films with no In, such forms nearly always lie over their site's form at +1 in HSE06, even with the Fermi level at the conduction edge.", "The film doesn't go back once this defect is undone, so its changes include a lasting rearrangement."], "atoms": [{"line": "O 1s of atom 153", "is": "a hydroxyl's O", "neighbours_(and_how_many_O_each_metal_has)": "Zn at 1.98 Å (5 O), In at 2.23 Å (5 O), In at 2.38 Å (6 O); H at 0.973 Å", "from_the_defect_Å": 0.97, "in_the_perfect_film": "In at 2.08 Å (6 O), Zn at 2.09 Å (5 O), In at 2.09 Å (5 O), In at 2.35 Å (6 O)", "moved_from_there_Å": 1.09, "initial-state_shift_in_r²SCAN_eV": 0.62, "of_which_the_change_from_the_perfect_film_eV": 0.42, "shift_with_the_hole_eV": {"r²SCAN": 1.25, "LAK": 1.37, "HSE06": 1.24}}, {"line": "In 3d of atom 22", "is": "a metal with a share of the trapped electrons", "neighbours": "O at 2.06, 2.21 and 2.24 Å; nearest metal In at 2.84 Å", "from_the_defect_Å": 4.22, "in_the_perfect_film": "O at 2.09, 2.10, 2.10, 2.13 and 2.56 Å; nearest metal Zn at 3.15 Å", "moved_from_there_Å": 0.42, "s_electrons_gained_in_r²SCAN": 0.22, "initial-state_shift_in_r²SCAN_eV": 0.23, "of_which_the_change_from_the_perfect_film_eV": -0.1, "shift_with_the_hole_eV": {"r²SCAN": -0.37, "LAK": -0.41, "HSE06": -0.4}}], "other_atoms_within_4_Å": {"columns": "the atom (and its neighbours), its distance from the defect in Å, its initial-state shift in r²SCAN, and the change in that from the perfect film, in eV", "rows": ["O 76 (In3, was In4) 2.15 -0.64 -0.57", "Zn 63 (5 O) 2.36 0.14 0.05", "In 20 (5 O, was 6 O) 2.58 0.31 0.08", "O 78 (In3, was In4) 2.59 -0.41 -0.56", "In 2 (6 O) 2.60 0.01 -0.05", "O 136 (In3) 2.79 -0.32 0.02", "O 77 (In3Zn) 2.83 -0.20 -0.30", "O 131 (In2GaZn) 2.85 -0.34 -0.26", "In 11 (6 O) 2.95 -0.10 -0.16", "In 7 (6 O) 3.02 -0.48 -0.24", "In 9 (5 O) 3.29 -0.13 -0.03", "O 92 (In2Zn2) 3.31 -0.32 -0.27", "O 144 (In3Zn) 3.40 0.01 0.28", "O 138 (In2Ga, was In3Ga) 3.41 0.18 0.21", "O 101 (In2Zn2) 3.63 0.13 -0.05", "In 13 (6 O) 3.68 -0.28 -0.23", "O 91 (In4) 3.84 -0.15 -0.21", "In 28 (6 O) 3.85 -0.40 -0.16"]}, "initial-state_shifts_in_r²SCAN_of_the_cell's_95_O_other_than_a_hydroxyl's": {"mean_change_from_the_perfect_film_of_the_10_within_4_Å_eV": -0.17, "greatest_eV": {"here": 0.84, "at_the_same_sites_in_the_perfect_film": 0.83}, "number_over_+0.8_eV": {"here": 1, "at_the_same_sites_in_the_perfect_film": 1}}, "rough_addition_to_the_shifts_beside_the_defect_if_it_were_alone,_with_no_background_or_free_carriers,_as_a_point_charge_in_the_film's_calculated_static_permittivity_eV": -0.2, "mean_seconds_for_one_hole_on_16_vCPUs,_with_the_last_two_starting_from_r²SCAN's_orbitals": {"the start in PBEsol": 274, "r²SCAN": 438, "LAK": 594, "HSE06": 2973}, "run_times": ["r²SCAN ground state, with core levels and field gradients, in VASP, 2 runs (168 to 169 atoms): 508 to 711 s each on 16 vCPUs (AMD EPYC, Intel Xeon).", "single points with a core hole in r²SCAN, then LAK, then HSE06, in VASP, 2 runs (169 atoms): 3,747 to 4,814 s each on 16 vCPUs (AMD EPYC).", "LAK ground state, with core levels and field gradients, in VASP (169 atoms): 892 s on 16 vCPUs (AMD EPYC).", "HSE06 ground state, with core levels and field gradients, in VASP (169 atoms): 3,863 s on 16 vCPUs (AMD EPYC)."]}